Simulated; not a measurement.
{"property": "XPS core-level shifts at a defect", "host": "crystalline InGaZnO₄, with Ga and Zn ordered in rows", "formula": "InGaZnO4", "space_group": "P2/m", "defect": "a vacancy of Zn", "symbol": "v_Zn(-2)", "charge": -2, "series": ["Core-level shifts of the host's atoms around native defects in crystalline InGaZnO₄, with Ga and Zn ordered in rows"], "method": "Every value is calculated by DFT, and not measured, in the plane-wave PAW program VASP 6.6.1. The cell has 168 sites, on a lattice from r²SCAN in our DFT code, with one mean-value k-point, a cutoff of 410 eV, a finer grid for the density than usual and the PAW files Ga_d_GW, In_d, O and Zn. The start is the lowest state of this charge in an earlier search of many sites, shapes and spins, in r²SCAN and HSE06. Its relaxation is in the meta-GGA r²SCAN, as a closed shell. That state's bonds, charges and core levels are used to choose at most three atoms, within 5.5 Å of the defect. On that structure, r²SCAN, the screened hybrid HSE06 and the GGA PBEsol give each one's binding energy as the difference of two total energies (ΔSCF), without and with a whole core hole. Its electron leaves the cell, the valence electrons relax, and the atoms and the other core electrons are held. The hole has no spin, and there is no spin–orbit coupling. Such an energy holds a constant of the PAW file, so only its shift is given, from a reference in the same supercell. Our own code aligns each cell with the perfect one by its far atoms' core levels, and takes out the potential of a charged defect's images, as Kumagai and Oba's point charges (Phys. Rev. B 89, 195205) in the crystal's calculated static permittivity. Bader charges are from critic2, with the smooth valence density summed in the whole density's basins, so they can differ from all-electron ones. The warm-ups start from neutral atoms' density, which in a charged cell draws a harmless warning from VASP's mixer (BRMIX).", "definitions": "A positive shift is to a higher binding energy. It's that between two peaks of one sample, with one Fermi level, in the limit of few defects. A defect that moves the Fermi level also moves all the peaks together, which isn't counted. A charged defect's own potential is counted, with no screening by free carriers or by a nearby defect of the other sign. The initial-state part is from the Kohn–Sham core level in the ground state, and the screening part is the rest, which is negative where the electrons screen the hole better than at the reference. The final state is the one that an SCF with a closed shell reached, and there are no satellites, widths or intensities. Few atoms lie beside a dilute defect, so a shift doesn't show that its peak could be seen. A small v is a vacancy.", "lab_check": "This method missed its lab check, whose mark was a mean miss of 25%. On 36 shifts of a host's atom with one or two known bonds changed, r²SCAN's mean miss was 0.63 eV, or 56% of the measured shifts' mean size (59% in HSE06 and 52% in PBEsol). Of the 34 that were measured at 0.3 eV or more, it gave 33 the right sign and 1 almost no shift, but it gave the smaller shift of Si–H in silicon the wrong sign. All are lines of O, C, Si, Ge or As, so no metal's line was checked, and none was measured at a lone defect in a bulk crystal. They are of the same bond at a surface, at an interface or in a film, where its strain, screening and charge differ. Our shift was too large in 13 of the 14 where our defect was charged (mostly O–H), and too small in 15 of the 22 where it was neutral. On 6 shifts between two forms of a guest, mostly in heavily doped or implanted samples, r²SCAN's mean miss was 2.55 eV (89%), with every sign right. Most of that miss is from two shifts in SiO₂ between forms of opposite charge, which it made about 2.5 times too large.", "known_error": "In our tests in r²SCAN, a cell about twice as large moved 35 shifts at 16 charged defects by a mean 0.02 eV (1.5% of their mean size) and at most 0.08, and 12 shifts at 6 neutral ones by a mean 0.04 eV (6%) and at most 0.15, at a deep defect in silicon. A cutoff of 600 eV with harder PAW files for the light elements moved 20 shifts by a mean 0.01 eV (0.7%). Like atoms' core levels in the perfect cells differ by up to 0.04 eV, and mostly by under 0.01, so a shift of under 0.1 eV means little. Searching 61 defects again, with three times the random moves, found a lower state at 7 of their 183 stable charges (4%).", "lines": [{"line": "O 1s", "atom": "O2", "which": "the O whose bonds the defect changes most, or one of several such, which is on or near a site of its own, 2.1 Å from the nearest part of the defect", "neighbours_in_r²SCAN": "2 Ga at 1.83 to 1.96 Å and 1 Zn at 1.91 Å", "Bader_charge_in_r²SCAN_e": -1.27, "against": "the line of O on the same kind of site in the perfect crystal", "shift_eV": {"r²SCAN": -1.34, "HSE06": -1.37, "PBEsol": -1.29}, "shift_from_the_mean_line_of_all_its_sites_eV": {"r²SCAN": -1.26, "HSE06": -1.3, "PBEsol": -1.19}, "agreement_between_methods": "The three methods agree on the sign. They span 0.08 eV, or 6% of their mean size.", "parts_in_r²SCAN_eV": {"initial_state": -1.43, "screening": 0.09}, "alignment_and_images_included_in_r²SCAN_eV": -0.61, "reference_sites_in_r²SCAN": [{"is_this_atom's": true, "share": 0.25, "neighbours": "2 Ga at 1.88 to 2.15 Å and 2 Zn at 1.97 to 1.98 Å", "Bader_charge_e": -1.3, "shift_from_the_mean_eV": 0.07}, {"share": 0.25, "neighbours": "2 Ga at 1.89 to 1.90 Å and 2 Zn at 1.99 to 2.34 Å", "Bader_charge_e": -1.3, "shift_from_the_mean_eV": 0.27}, {"share": 0.25, "neighbours": "1 Zn at 1.98 Å and 3 In at 2.15 to 2.17 Å", "Bader_charge_e": -1.28, "shift_from_the_mean_eV": -0.24}, {"share": 0.25, "neighbours": "1 Ga at 1.94 Å and 3 In at 2.21 to 2.23 Å", "Bader_charge_e": -1.3, "shift_from_the_mean_eV": -0.1}]}, {"line": "Ga 2p", "atom": "Ga8", "which": "of the Ga at and around the defect, the one with the largest initial-state shift, which is on or near a site of its own, 3.1 Å from the nearest part of the defect", "neighbours_in_r²SCAN": "5 O at 1.87 to 2.02 Å", "Bader_charge_in_r²SCAN_e": 1.93, "against": "the line of Ga in the perfect crystal", "shift_eV": {"r²SCAN": -0.94, "HSE06": -0.96, "PBEsol": -0.89}, "agreement_between_methods": "The three methods agree on the sign. They span 0.07 eV, or 8% of their mean size.", "parts_in_r²SCAN_eV": {"initial_state": -0.96, "screening": 0.02}, "alignment_and_images_included_in_r²SCAN_eV": -0.6, "reference_sites_in_r²SCAN": [{"neighbours": "5 O at 1.88 to 2.15 Å", "Bader_charge_e": 1.93}]}, {"line": "Zn 2p", "atom": "Zn6", "which": "of the Zn at and around the defect, the one with the largest initial-state shift, which is on or near a site of its own, 3.1 Å from the nearest part of the defect", "neighbours_in_r²SCAN": "5 O at 1.96 to 2.12 Å", "Bader_charge_in_r²SCAN_e": 1.35, "against": "the line of Zn in the perfect crystal", "shift_eV": {"r²SCAN": -0.85, "HSE06": -0.88, "PBEsol": -0.82}, "agreement_between_methods": "The three methods agree on the sign. They span 0.06 eV, or 7% of their mean size.", "parts_in_r²SCAN_eV": {"initial_state": -0.89, "screening": 0.04}, "alignment_and_images_included_in_r²SCAN_eV": -0.6, "reference_sites_in_r²SCAN": [{"neighbours": "5 O at 1.97 to 2.34 Å", "Bader_charge_e": 1.33}]}], "structure_in_r²SCAN": {"shape": "A 5-fold site of Zn is empty.", "largest_force_eV_per_Å": 0.03, "triplet_above_the_closed_shell_at_this_structure_and_k_point_eV": 2.54, "nearest_and_most_shifted_atoms": {"columns": "atom, x, y and z (Å from the defect's middle), Bader charge (e), and initial-state shift (eV; Ga 2p, In 3d, O 1s and Zn 2p) from its own site in the perfect crystal, or for one of the defect's own atoms from its reference", "rows": ["O1 -0.035 -0.024 -2.020 -1.21 -1.39", "O2 1.801 -0.965 0.471 -1.27 -1.43", "O3 0.061 2.045 0.477 -1.27 -1.43", "O4 -1.825 -1.050 0.333 -1.28 -1.47", "O5 0.096 0.056 2.553 -1.29 -1.21", "Zn6 -1.595 -0.922 2.433 +1.35 -0.89", "Ga7 1.688 -0.915 2.432 +1.93 -0.95", "Ga8 0.052 1.923 2.437 +1.93 -0.96", "Zn9 -1.628 2.803 0.001 +1.33 -0.72", "Zn10 1.618 -2.810 0.002 +1.33 -0.72", "Ga11 1.658 2.850 0.107 +1.92 -0.77", "Ga12 3.299 0.011 0.105 +1.92 -0.77", "Ga13 -1.689 -2.861 0.064 +1.92 -0.77", "Ga14 -3.323 -0.028 0.061 +1.92 -0.76", "In15 0.003 1.865 -2.919 +1.92 -0.67", "In16 1.620 -0.935 -2.924 +1.92 -0.66"]}, "primitive_cell_Å": ["6.6346 0.0248 0.0275", "-1.6479 2.8543 0.0000", "1.6985 0.9806 8.6074"], "supercell_matrix": [[-2, -3, 1], [0, 3, -1], [-1, -3, -1]], "nearest_image_Å": 13.2}, "run_times": ["r²SCAN relaxation in VASP, with core levels and a triplet's single point (167 atoms): 2,400 s on 16 vCPUs (Intel Xeon).", "r²SCAN relaxation of the perfect cell in VASP, with core levels (168 atoms): 1,183 s on 16 vCPUs (AMD EPYC).", "r²SCAN single point in VASP, and its Bader charges in critic2, 2 runs (167 to 168 atoms): 598 to 760 s each on 16 vCPUs (AMD EPYC).", "r²SCAN single points without a core hole and with each, in VASP, from a semilocal warm-up, 4 runs (167 to 168 atoms): 829 to 2,516 s each on 16 vCPUs (AMD EPYC, Intel Xeon).", "HSE06 single point without a core hole, in VASP, from a semilocal warm-up, 2 runs (167 to 168 atoms): 1,982 to 3,777 s each on 16 vCPUs (AMD EPYC, Intel Xeon).", "HSE06 single point with a core hole, in VASP, from a semilocal warm-up, 9 runs (167 to 168 atoms): 2,340 to 4,978 s each on 16 vCPUs (AMD EPYC, Intel Xeon).", "PBEsol single points without a core hole and with each, in VASP, from a semilocal warm-up, 4 runs (167 to 168 atoms): 487 to 3,202 s each on 16 vCPUs (AMD EPYC).", "PBEsol single point without a core hole, in VASP, from a semilocal warm-up (168 atoms): 293 s on 16 vCPUs (AMD EPYC)."]}